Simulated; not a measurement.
{"material": "amorphous SiO₂/largely crystalline HfO₂ with an oxide layer of 75% Dy and 25% B", "family": "dipole layers between amorphous silica and largely crystalline hafnia", "design": {"dopant": "Dy", "codopant": "B", "share": 25}, "added_cations_1e14_per_cm2": {"B": 1.81, "Dy": 5.44}, "method": "Learned potentials made this structure. NEP89 quenched the two films, and PET-MAD relaxed them, and then, with every mass set to 25 u, melted the middle of the stack at 5000 K, held it at 3200 K for 4.5 ps, cooled it to 1400 K in 9 ps and then to 100 K, and relaxed it. r²SCAN in our DFT code at 500 eV (PAW, Γ point, dipole correction) then relaxed it for up to 12 steps, towards 0.12 eV/Å. Atoms tagged 0 stayed where the potentials put them, and those tagged 2 moved as one body. The undoped stacks' and crystalline oxides' values were calculated beforehand in our DFT code, with the same PAW files. A threshold shift is the vacuum step of a blank, which is the same stack with a layer of HfO₂, less this stack's. The learned potential is poor for open 4f shells, so it melted Y in place of Dy, and only the DFT relaxation tells the two apart. There Dy is trivalent, with its 4f electrons held in the core, so their levels are left out of the gap.", "check_against_measurements": "This method missed its check: for six elements, differences between mean shifts were 0.32 V off, where 0.25 was allowed and predicting no change gives 0.44. That supports a large change's direction, and not its size. The other quantities are unchecked. No measured shift was compared for B. Measured with Dy alone, in other stacks: about −0.25 V from a 1 nm cap, of which an unknown share reached the interface (Van Elshocht et al., Journal of Vacuum Science and Technology B 27, 209, 2009).", "limits": "There is no silicon channel, gate metal or fixed charge, and the layer was put at the interface by hand. The potentials have no explicit long-range electrostatics. PET-MAD's energies favour large dipoles more than r²SCAN's do, so it probably exaggerates differences between layers. The slab's free faces can set its gap. The melt's height is fixed by an assumed volume for each oxide, which the added thickness mostly repeats.", "note": "This is one small glass. Its step scatters from glass to glass by 0.6 to 1.2 V, depending on the layer, so only the mean of many is a prediction. A state's shares are as our DFT code divides it among the atoms, and another division would give other shares.", "caution": "Some of these results are doubtful; see the notes after them.", "zero_of_the_shifts": "The blank only adds HfO₂ to HfO₂, which should shift nothing, yet its vacuum step lies 0.26 ± 0.05 V from that of the stack with no layer, for an unknown cause. So the zero of these shifts is unsure by about that much, and those from the blank were mostly more negative than the measured ones. This layer's mean shift is negative from the blank and positive from the stack with no layer, so the calculation doesn't show which way it moves a threshold.", "threshold_shift_of_all_cells_V": {"mean": -0.259, "standard_error": 0.069, "cells": 128, "mean_from_the_stack_with_no_layer": 0.006}, "r2SCAN": {"vacuum_step_hafnia_less_silica_eV": -2.256, "slab_gap_eV": 3.79, "highest_filled_state_shares": {"O": 0.95, "Si": 0.04, "Hf": 0.0, "Dy": 0.02, "B": 0.0}, "lowest_empty_state_shares": {"O": 0.39, "Si": 0.0, "Hf": 0.61, "Dy": 0.0, "B": 0.0}, "threshold_shift_V": 0.56, "largest_force_left_eV_per_angstrom": 0.079, "dopants": {"B": {"effective_coordination_number": 2.95, "oxygen_bond_angstrom": 1.369, "share_of_its_oxygens_on_Si": 0.0, "share_of_its_oxygens_on_Hf": 0.5}, "Dy": {"effective_coordination_number": 5.72, "oxygen_bond_angstrom": 2.278, "share_of_its_oxygens_on_Si": 0.46, "share_of_its_oxygens_on_Hf": 0.38}}, "Si_O_Si_bridges": 44, "oxygens_on_one_Si": 8, "O_O_bonds": 0}, "structure_from_the_learned_potentials": {"cell_angstrom": [10.5, 10.5, 29.0], "elements": "O O O O O Si Si O O O O O O O Si O O Si O O O Si Si Si Si O O Si O O O Si O Si O O O O O O O Si O O O Si O Si O O Si Si O O Si O Si O O Si Si O O O Si O Si O O Si O Si O O O O Hf Hf O Hf Hf O O O O O O O O Hf O O Hf Hf O Hf O Hf Hf O O O Hf O Hf Hf O Hf O Hf O O O O Hf O Hf Hf O Hf O Hf O Hf O O O O O O O O O O O O O O O Hf Hf Hf O O Dy O O O B Dy Dy Dy O O O O B O Dy O O O O Dy", "tags": "00010000110000011110000101110100111110010010011010111110110100111001111021121221221111122221212221111121122211212212122211121112221211222121211211111111111111111111", "positions_angstrom": [[8.595, 2.858, 5.154], [7.49, 2.323, 7.464], [4.572, 2.184, 7.748], [4.517, 6.236, 11.84], [8.938, 7.068, 8.405], [7.246, 3.088, 6.055], [4.482, 1.883, 6.159], [7.182, 4.684, 6.337], [7.736, 3.325, 11.795], [4.818, 0.11, 9.372], [0.291, 10.341, 7.818], [3.583, 8.041, 5.702], [9.866, 8.601, 6.112], [5.073, 6.066, 6.266], [10.054, 2.414, 5.756], [10.113, 4.477, 11.489], [1.984, 5.496, 11.996], [4.679, 1.735, 9.312], [3.193, 1.213, 12.453], [5.875, 2.416, 5.475], [7.478, 7.368, 6.304], [3.532, 6.531, 6.306], [8.811, 2.454, 8.386], [4.22, 7.889, 11.689], [6.568, 6.095, 6.84], [8.793, 3.705, 9.345], [3.256, 2.133, 10.004], [4.126, 2.348, 13.157], [2.935, 6.519, 7.826], [3.427, 4.871, 9.877], [10.207, 0.818, 5.418], [3.209, 9.513, 6.289], [3.85, 3.791, 12.419], [10.003, 8.069, 12.915], [2.401, 10.231, 10.353], [0.853, 1.665, 11.287], [8.995, 1.161, 9.317], [2.65, 5.409, 5.492], [6.499, 6.269, 8.461], [5.914, 2.308, 10.199], [4.184, 0.282, 5.914], [2.167, 3.931, 6.033], [1.014, 5.759, 9.586], [8.343, 9.506, 7.931], [10.048, 2.59, 7.366], [7.701, 6.755, 9.463], [5.678, 2.037, 12.867], [9.527, 10.202, 8.828], [8.0, 5.667, 10.598], [0.786, 3.398, 5.33], [3.451, 5.021, 11.49], [2.35, 1.226, 11.04], [9.891, 9.458, 10.167], [3.963, 8.21, 10.147], [0.609, 5.714, 11.175], [2.064, 4.099, 7.667], [3.552, 9.602, 9.413], [7.85, 6.39, 19.88], [1.741, 9.798, 5.694], [8.649, 4.233, 10.853], [8.673, 8.107, 7.136], [3.147, 9.31, 7.892], [10.391, 7.052, 11.721], [5.604, 8.517, 12.329], [7.132, 7.902, 12.152], [3.262, 2.797, 5.628], [2.335, 5.307, 8.738], [7.233, 7.91, 10.512], [8.483, 8.724, 12.684], [6.724, 2.029, 11.627], [7.116, 6.742, 13.309], [0.245, 10.005, 6.228], [4.005, 2.788, 23.78], [5.137, 2.899, 20.147], [2.534, 2.85, 19.747], [1.563, 2.788, 23.84], [8.925, 1.014, 19.681], [2.713, 4.537, 23.415], [9.213, 8.037, 21.826], [0.898, 9.74, 18.105], [0.124, 6.286, 22.316], [9.254, 9.792, 23.776], [2.609, 6.237, 20.091], [7.491, 4.515, 18.39], [4.641, 1.735, 17.948], [4.916, 9.843, 19.969], [10.329, 1.102, 18.176], [9.253, 2.792, 23.778], [6.812, 2.789, 23.833], [2.712, 1.037, 23.414], [6.492, 1.04, 22.015], [5.144, 6.236, 20.135], [7.959, 4.539, 23.407], [3.75, 4.564, 19.656], [1.563, 9.786, 23.839], [0.126, 2.789, 22.31], [9.215, 1.045, 21.822], [1.012, 2.908, 18.37], [3.829, 1.262, 19.702], [7.356, 0.944, 18.175], [10.286, 7.884, 18.039], [10.076, 7.373, 14.397], [2.712, 8.036, 23.416], [1.992, 2.544, 16.705], [1.13, 6.353, 18.671], [5.374, 6.29, 22.306], [6.488, 4.54, 22.016], [7.959, 8.038, 23.408], [3.145, 8.079, 12.843], [6.415, 2.785, 18.258], [3.965, 1.04, 21.828], [7.838, 2.696, 19.899], [6.812, 6.29, 23.831], [4.005, 9.792, 23.785], [8.996, 8.043, 19.661], [3.964, 8.043, 21.829], [3.844, 7.893, 19.72], [7.962, 1.04, 23.406], [1.241, 1.038, 22.024], [0.128, 9.787, 22.309], [7.625, 8.048, 17.834], [8.933, 4.469, 19.758], [2.5, 0.323, 18.59], [5.375, 2.789, 22.307], [5.253, 4.818, 15.01], [10.37, 6.329, 20.212], [10.322, 2.785, 20.184], [1.239, 4.54, 22.029], [1.565, 6.287, 23.846], [4.008, 6.29, 23.782], [10.392, 9.718, 20.083], [6.813, 9.79, 23.834], [10.327, 4.593, 18.253], [7.811, 9.687, 19.896], [9.21, 4.545, 21.823], [3.961, 4.543, 21.826], [9.254, 6.288, 23.787], [1.453, 9.843, 16.216], [1.24, 8.033, 22.027], [6.387, 9.625, 18.364], [5.374, 9.79, 22.31], [6.457, 6.244, 18.371], [3.906, 9.21, 15.172], [6.49, 8.04, 22.017], [3.315, 0.786, 16.293], [3.769, 2.378, 14.73], [7.626, 0.742, 11.728], [6.976, 5.75, 16.271], [5.17, 9.241, 15.671], [3.353, 4.312, 16.07], [8.038, 7.349, 15.308], [4.809, 6.828, 14.209], [2.316, 4.798, 18.049], [0.45, 9.36, 13.046], [4.932, 4.697, 18.002], [6.11, 8.341, 15.272], [6.313, 4.553, 15.836], [2.245, 8.15, 18.54], [9.723, 0.334, 11.734], [2.911, 6.333, 15.254], [6.581, 3.318, 16.301], [5.456, 10.189, 16.613], [5.111, 7.893, 18.194], [1.882, 8.312, 14.637]]}, "structure_after_r2SCAN": {"cell_angstrom": [10.5, 10.5, 29.0], "elements": "O O O O O Si Si O O O O O O O Si O O Si O O O Si Si Si Si O O Si O O O Si O Si O O O O O O O Si O O O Si O Si O O Si Si O O Si O Si O O Si Si O O O Si O Si O O Si O Si O O O O Hf Hf O Hf Hf O O O O O O O O Hf O O Hf Hf O Hf O Hf Hf O O O Hf O Hf Hf O Hf O Hf O O O O Hf O Hf Hf O Hf O Hf O Hf O O O O O O O O O O O O O O O Hf Hf Hf O O Dy O O O B Dy Dy Dy O O O O B O Dy O O O O Dy", "tags": "00010000110000011110000101110100111110010010011010111110110100111001111021121221221111122221212221111121122211212212122211121112221211222121211211111111111111111111", "positions_angstrom": [[8.595, 2.858, 5.154], [7.49, 2.323, 7.464], [4.572, 2.184, 7.748], [4.56, 6.315, 11.821], [8.938, 7.068, 8.405], [7.246, 3.088, 6.055], [4.482, 1.883, 6.159], [7.182, 4.684, 6.337], [7.799, 3.303, 11.776], [4.857, 0.118, 9.36], [0.291, 10.341, 7.818], [3.583, 8.041, 5.702], [9.866, 8.601, 6.112], [5.073, 6.066, 6.266], [10.054, 2.414, 5.756], [10.13, 4.521, 11.501], [2.018, 5.557, 11.979], [4.731, 1.742, 9.299], [3.194, 1.286, 12.451], [5.875, 2.416, 5.475], [7.478, 7.368, 6.304], [3.532, 6.531, 6.306], [8.811, 2.454, 8.386], [4.271, 7.95, 11.618], [6.568, 6.095, 6.84], [8.826, 3.717, 9.338], [3.327, 2.16, 10.006], [4.165, 2.44, 13.07], [2.935, 6.519, 7.826], [3.453, 4.918, 9.858], [10.207, 0.818, 5.418], [3.209, 9.513, 6.289], [3.91, 3.852, 12.315], [10.086, 8.166, 12.82], [2.446, 10.264, 10.351], [0.897, 1.748, 11.2], [8.997, 1.163, 9.319], [2.65, 5.409, 5.492], [6.499, 6.269, 8.461], [5.99, 2.311, 10.154], [4.184, 0.282, 5.914], [2.167, 3.931, 6.033], [1.014, 5.758, 9.576], [8.343, 9.506, 7.931], [10.048, 2.59, 7.366], [7.706, 6.751, 9.452], [5.702, 2.066, 12.813], [9.527, 10.202, 8.828], [7.983, 5.668, 10.599], [0.786, 3.398, 5.33], [3.493, 5.112, 11.458], [2.389, 1.269, 11.01], [9.902, 9.483, 10.178], [3.996, 8.221, 10.081], [0.634, 5.742, 11.162], [2.064, 4.099, 7.667], [3.577, 9.629, 9.391], [7.906, 6.744, 19.652], [1.741, 9.798, 5.694], [8.678, 4.251, 10.841], [8.673, 8.107, 7.136], [3.147, 9.31, 7.892], [10.419, 7.097, 11.669], [5.647, 8.616, 12.241], [7.184, 8.017, 12.094], [3.262, 2.797, 5.628], [2.335, 5.307, 8.738], [7.296, 7.953, 10.472], [8.548, 8.804, 12.666], [6.769, 2.026, 11.594], [7.144, 6.881, 13.271], [0.245, 10.005, 6.228], [4.07, 3.148, 23.53], [5.207, 3.253, 19.908], [2.594, 3.175, 19.532], [1.629, 3.147, 23.59], [8.983, 1.355, 19.436], [2.778, 4.896, 23.164], [9.278, 8.396, 21.576], [0.942, 10.083, 17.868], [0.19, 6.646, 22.066], [9.319, 10.152, 23.526], [2.67, 6.585, 19.827], [7.525, 4.871, 18.172], [4.686, 2.095, 17.713], [4.995, 10.189, 19.731], [10.386, 1.439, 17.954], [9.318, 3.151, 23.528], [6.877, 3.149, 23.583], [2.777, 1.396, 23.164], [6.558, 1.399, 21.765], [5.194, 6.589, 19.887], [8.024, 4.898, 23.157], [3.798, 4.895, 19.421], [1.628, 10.145, 23.589], [0.191, 3.148, 22.06], [9.281, 1.405, 21.572], [1.063, 3.262, 18.151], [3.892, 1.609, 19.458], [7.425, 1.281, 17.942], [10.338, 8.231, 17.782], [10.189, 7.536, 14.329], [2.777, 8.395, 23.166], [2.026, 2.818, 16.521], [1.196, 6.694, 18.413], [5.44, 6.649, 22.056], [6.554, 4.899, 21.766], [8.025, 8.398, 23.158], [3.215, 8.19, 12.777], [6.481, 3.117, 18.01], [4.03, 1.399, 21.578], [7.908, 3.043, 19.648], [6.878, 6.649, 23.581], [4.071, 10.151, 23.535], [9.059, 8.382, 19.415], [4.029, 8.402, 21.579], [3.895, 8.248, 19.468], [8.027, 1.399, 23.155], [1.306, 1.398, 21.774], [0.193, 10.146, 22.059], [7.676, 8.371, 17.602], [8.986, 4.828, 19.508], [2.565, 0.623, 18.394], [5.44, 3.148, 22.057], [5.259, 5.041, 14.779], [10.443, 6.693, 19.957], [10.382, 3.147, 19.947], [1.304, 4.899, 21.778], [1.63, 6.646, 23.596], [4.073, 6.649, 23.532], [10.448, 10.063, 19.85], [6.878, 10.149, 23.584], [10.357, 4.948, 18.0], [7.871, 10.026, 19.654], [9.275, 4.904, 21.573], [4.027, 4.902, 21.576], [9.319, 6.648, 23.537], [1.494, 10.169, 15.998], [1.306, 8.393, 21.777], [6.452, 9.964, 18.129], [5.439, 10.149, 22.06], [6.491, 6.585, 18.151], [3.983, 9.459, 15.04], [6.556, 8.4, 21.767], [3.36, 1.04, 16.117], [3.827, 2.593, 14.634], [7.636, 0.72, 11.733], [6.893, 6.108, 16.049], [5.267, 9.581, 15.474], [3.392, 4.559, 15.887], [8.126, 7.645, 15.158], [4.902, 7.132, 14.181], [2.347, 5.084, 17.854], [0.524, 9.466, 12.908], [4.965, 5.021, 17.764], [6.248, 8.734, 15.066], [6.325, 4.856, 15.605], [2.289, 8.496, 18.312], [9.765, 0.44, 11.679], [2.965, 6.623, 15.221], [6.693, 3.652, 16.078], [5.521, 10.551, 16.407], [5.154, 8.242, 17.945], [1.953, 8.542, 14.521]]}, "notes_on_the_results": {"known_limit": "Where our DFT code holds a lanthanide's 4f shell in the core, it uses pslibrary's PAW files with an added f projector. That projector was set by agreement with VASP, so a repeat in VASP isn't wholly independent. "}, "run_times": ["melt and quench of 2 cells with the learned potential PET-MAD, 64 runs (164 atoms): 3,274 to 5,510 s each on 4 vCPUs (AMD EPYC).", "r²SCAN relaxation in our DFT code, 128 runs (164 atoms): 138 to 979 s each on 16 vCPUs (AMD EPYC, Intel Xeon).", "HSE06 single point in our DFT code, 4 runs (164 atoms): 504 to 807 s each on 16 vCPUs (AMD EPYC)."]}